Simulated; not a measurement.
{"conductor": "CuAl2 (θ phase)", "space_group": "I4/mcm (140)", "shape": "a free-standing (110) film with both faces ending in Al that, as cut, lies 1.35 Å above the next layer, of Al", "atoms_in_the_bare_cut's_repeat": "Al30Cu14", "nominal_thickness_nm_at_r²SCAN's_lattice": 3.11, "series": ["The (110) films of CuAl2 (θ phase) with both faces ending in Al that, as cut, lies 1.35 Å above the next layer, of Al", "Conductors' bare films of about 3 nm in thickness"], "about": "The ballistic conductance counts the channels that are open along the current, with the atoms at rest. It's the most that this perfect periodic structure could pass, with ideal contacts, and isn't a resistivity: a real line conducts far less once it's longer than a mean free path, and roughness can scatter its surface's states most.", "method": "Plane-wave PAW DFT in VASP, in r²SCAN, PBEsol and RPBE, at 450 eV, with the datasets Al and Cu, about 15 Å of vacuum and no dipole correction. The structure is r²SCAN's, and in PBEsol and RPBE it's scaled evenly to that method's own bulk volume, without being relaxed again. The self-consistent run, which gives the work function, has a Gaussian smearing of 0.06 eV, and k-points that span 60 Å or more. In its fixed potential we took the bands and their slopes at 120 k-points in r²SCAN. Our own script then continued each level linearly across its cell of that mesh, found the chemical potential at 300 K, and averaged the number of open channels over the electrons' energies. The bulk's values are calculated likewise, along the same direction. The nominal thickness is that of a layer that holds the conductor's atoms at the bulk's mean volume for an atom. The excess energy is at 0 K, over as much of the bulk crystal as its atoms make, with the rest as Al metal. That is a lower bound, as the conductor may form a richer compound before it can stand beside that element. 1 fΩ m² is 10⁻¹⁵ Ω m², and one quantum is 77.5 µS.", "structure_found_by": "It's a flat cut through the crystal. It keeps r²SCAN's bulk lattice along its plane, in the shortest repeat. PBEsol relaxed all its atoms, both as cut and from a shaken start with no symmetry. The shaken one ended no lower, to within 12 meV, so r²SCAN then relaxed the other. Longer repeats and other packings weren't searched, so it needn't be the lowest form, and a real film might reconstruct or break up. r²SCAN's relaxation has 0.1 eV of smearing, and k-points that span 40 Å or more. With those it also tried a start with parallel moments and one with mixed signs. No moment of 0.1 μB stayed that lowers the cell by 3 meV, so the final runs start with no spin.", "tests": "Our sums gave free electrons' exact conductance within 1% in one, two and three dimensions, but they can miscount at a node or a small gap, usually upwards, unless the mesh there is very fine. Several metals' bulk conductances are within about 1% of those that a second code, our DFT code, gave by another method, and CoSi's and CuAl2's within 3%. A finer mesh moved most tested bulks' by at most about 1%. In seven films, of Cu, Ru, Mo, NiAl, MoP, CoSi and NbAs, a cutoff of 600 eV, 5 Å more vacuum, denser k-points or a finer mesh for the bands moved r²SCAN's conductance by at most 1.1%, its excess energy by 0.4% and its work function by 0.03 eV (0.7%). ", "lab_check": "The conductance hasn't been checked against measurements. The work functions missed our check, on 24 clean faces of ten elements, in films of 1.5 nm or more, against Derry, Kern and Worth's recommended values (as arXiv:1902.07811 quotes them). On average r²SCAN's were 0.28 eV (5.9%) off, PBEsol's 0.20 eV (4.2%) and RPBE's 0.41 eV (8.7%), mostly too low, where our mark was 5%. Their changes between faces were 38 to 43% off, against a mark of 35%, though about 89% had the right sign.", "results": {"r²SCAN": {"ballistic_conductance_along": {"[001]": {"in_quanta_of_2e2_over_h_per_nm_of_width": 35.3, "per_area_of_the_cross_section_per_fOhm_m2": 0.88, "the_bulk's_per_fOhm_m2": 1.11, "over_the_bulk's": 0.79, "quanta_with_the_chemical_potential_shifted_by_eV": {"-0.2": 32.8, "-0.1": 35.1, "+0.1": 35.6, "+0.2": 34.6}, "conductivity_over_the_bulk's_if_all_states_had_one_lifetime": 0.657}, "[1-1-1]": {"in_quanta_of_2e2_over_h_per_nm_of_width": 31.6, "per_area_of_the_cross_section_per_fOhm_m2": 0.788, "the_bulk's_per_fOhm_m2": 0.955, "over_the_bulk's": 0.825, "quanta_with_the_chemical_potential_shifted_by_eV": {"-0.2": 29.4, "-0.1": 30.9, "+0.1": 31.1, "+0.2": 29.6}, "conductivity_over_the_bulk's_if_all_states_had_one_lifetime": 0.656}}, "density_of_states_at_the_chemical_potential_per_eV_and_atom_of_the_conductor": 0.34, "the_bulk's_density_of_states": 0.309, "work_function_eV": 4.5, "excess_energy_eV_per_atom": 0.065, "excess_energy_per_nominal_surface_J_m2": 1.12}, "PBEsol": {"lengths_scaled_by": 1.0025, "ballistic_conductance_along": {"[001]": {"in_quanta_of_2e2_over_h_per_nm_of_width": 36.4, "per_area_of_the_cross_section_per_fOhm_m2": 0.905, "the_bulk's_per_fOhm_m2": 1.14, "over_the_bulk's": 0.792, "quanta_with_the_chemical_potential_shifted_by_eV": {"-0.2": 33.8, "-0.1": 36.9, "+0.1": 36.4, "+0.2": 34.9}, "conductivity_over_the_bulk's_if_all_states_had_one_lifetime": 0.657}, "[1-1-1]": {"in_quanta_of_2e2_over_h_per_nm_of_width": 32.9, "per_area_of_the_cross_section_per_fOhm_m2": 0.819, "the_bulk's_per_fOhm_m2": 0.983, "over_the_bulk's": 0.833, "quanta_with_the_chemical_potential_shifted_by_eV": {"-0.2": 31.4, "-0.1": 33.0, "+0.1": 31.9, "+0.2": 29.9}, "conductivity_over_the_bulk's_if_all_states_had_one_lifetime": 0.667}}, "density_of_states_at_the_chemical_potential_per_eV_and_atom_of_the_conductor": 0.36, "the_bulk's_density_of_states": 0.327, "work_function_eV": 4.45, "excess_energy_eV_per_atom": 0.069, "excess_energy_per_nominal_surface_J_m2": 1.18}, "RPBE": {"lengths_scaled_by": 1.0202, "ballistic_conductance_along": {"[001]": {"in_quanta_of_2e2_over_h_per_nm_of_width": 36.2, "per_area_of_the_cross_section_per_fOhm_m2": 0.885, "the_bulk's_per_fOhm_m2": 1.13, "over_the_bulk's": 0.784, "quanta_with_the_chemical_potential_shifted_by_eV": {"-0.2": 34.3, "-0.1": 36.9, "+0.1": 36.1, "+0.2": 34.0}, "conductivity_over_the_bulk's_if_all_states_had_one_lifetime": 0.651}, "[1-1-1]": {"in_quanta_of_2e2_over_h_per_nm_of_width": 32.8, "per_area_of_the_cross_section_per_fOhm_m2": 0.802, "the_bulk's_per_fOhm_m2": 0.971, "over_the_bulk's": 0.826, "quanta_with_the_chemical_potential_shifted_by_eV": {"-0.2": 31.8, "-0.1": 33.3, "+0.1": 31.8, "+0.2": 29.9}, "conductivity_over_the_bulk's_if_all_states_had_one_lifetime": 0.661}}, "density_of_states_at_the_chemical_potential_per_eV_and_atom_of_the_conductor": 0.364, "the_bulk's_density_of_states": 0.335, "work_function_eV": 4.33, "excess_energy_eV_per_atom": 0.058, "excess_energy_per_nominal_surface_J_m2": 0.96}}, "agreement_on_the_conductance_per_area": {"[001]": {"range_across_methods_as_percent_of_their_mean": 3, "it_is": "below the bulk's in every method"}, "[1-1-1]": {"range_across_methods_as_percent_of_their_mean": 4, "it_is": "below the bulk's in every method"}}, "inside_the_film": {"about": "In r²SCAN. The shares of the conductance along [001] weigh each state by its projections on the atoms' spheres, which favour d orbitals.", "layers": 29, "spacings_of_the_top_layers_in_the_bulk_and_here_A": [[1.349, 1.244], [0.77, 0.898], [0.77, 0.704]], "percent_of_the_conductance_by_layer_from_the_top": [["Al2", 3.3], ["Al", 1.4], ["Cu2", 7.6], ["Al", 1.3], ["Al2", 3.0], ["Al", 1.6], ["Cu2", 7.6], ["Al", 1.5], ["Al2", 3.1], ["Al", 1.5], ["Cu2", 7.8], ["Al", 1.6], ["Al2", 3.3], ["Al", 1.6], ["Cu2", 7.7], ["Al", 1.6], ["Al2", 3.3], ["Al", 1.6], ["Cu2", 7.8], ["Al", 1.5], ["Al2", 3.1], ["Al", 1.5], ["Cu2", 7.6], ["Al", 1.6], ["Al2", 3.0], ["Al", 1.4], ["Cu2", 7.7], ["Al", 1.4], ["Al2", 3.3]], "surface_states": {"about": "States with over three quarters of their weight within 5 Å of the outermost atoms. We haven't tested which of them are topological.", "percent_of_the_conductance": 1, "percent_of_the_atoms_that_lie_there": 36}}, "structure_in_r²SCAN": {"repeat_A": [[4.7938, 0.0, 0.0], [2.3969, 4.2391, 0.0]], "currents'_directions": {"[001]": [1.0, 0.0, 0.0], "[1-1-1]": [0.492, -0.87, 0.0]}, "atoms_A": [["Al", 2.397, 3.485, 7.518], ["Al", 2.397, 0.754, 7.518], ["Al", 4.794, 2.12, 8.762], ["Cu", 5.992, 4.239, 9.66], ["Cu", 3.595, 4.239, 9.66], ["Al", 2.397, 2.12, 10.364], ["Al", 4.794, 3.466, 11.765], ["Al", 0.0, 0.773, 11.765], ["Al", 2.397, 2.12, 13.094], ["Cu", 3.595, 4.239, 13.874], ["Cu", 5.992, 4.239, 13.874], ["Al", 4.794, 2.12, 14.641], ["Al", 2.397, 3.467, 15.993], ["Al", 2.397, 0.772, 15.993], ["Al", 4.794, 2.12, 17.341], ["Cu", 5.992, 4.239, 18.11], ["Cu", 3.595, 4.239, 18.11], ["Al", 2.397, 2.12, 18.875], ["Al", 4.794, 3.469, 20.229], ["Al", 0.0, 0.771, 20.229], ["Al", 2.397, 2.12, 21.579], ["Cu", 3.595, 4.239, 22.35], ["Cu", 5.992, 4.239, 22.35], ["Al", 4.794, 2.12, 23.121], ["Al", 2.397, 3.469, 24.471], ["Al", 2.397, 0.771, 24.471], ["Al", 4.794, 2.12, 25.825], ["Cu", 5.992, 4.239, 26.59], ["Cu", 3.595, 4.239, 26.59], ["Al", 2.397, 2.12, 27.359], ["Al", 4.794, 3.467, 28.707], ["Al", 0.0, 0.772, 28.707], ["Al", 2.397, 2.12, 30.059], ["Cu", 3.595, 4.239, 30.826], ["Cu", 5.992, 4.239, 30.826], ["Al", 4.794, 2.12, 31.606], ["Al", 2.397, 3.466, 32.935], ["Al", 2.397, 0.773, 32.935], ["Al", 4.794, 2.12, 34.336], ["Cu", 5.992, 4.239, 35.04], ["Cu", 3.595, 4.239, 35.04], ["Al", 2.397, 2.12, 35.938], ["Al", 4.794, 3.485, 37.182], ["Al", 0.0, 0.754, 37.182]]}, "run_times": ["r²SCAN relaxation of a bulk crystal, in VASP, 4 runs (1 to 6 atoms): 12 to 274 s each on 16 vCPUs (AMD EPYC).", "r²SCAN bands of a bulk crystal, in VASP (6 atoms): 454 s on 32 vCPUs (AMD EPYC).", "PBEsol relaxation of a bulk crystal, in VASP, 4 runs (1 to 6 atoms): 6 to 126 s each on 16 vCPUs (AMD EPYC).", "PBEsol bands of a bulk crystal, in VASP (6 atoms): 163 s on 32 vCPUs (AMD EPYC).", "RPBE relaxation of a bulk crystal, in VASP, 4 runs (1 to 6 atoms): 6 to 134 s each on 16 vCPUs (AMD EPYC).", "RPBE bands of a bulk crystal, in VASP (6 atoms): 176 s on 32 vCPUs (Intel Xeon).", "PBEsol relaxation of a film, in VASP, 2 runs (44 atoms): 857 to 2,724 s each on 32 vCPUs (AMD EPYC).", "r²SCAN relaxation of a film, in VASP (44 atoms): 2,324 s on 32 vCPUs (AMD EPYC).", "r²SCAN single point of a film, in VASP, 2 runs (44 atoms): 9,874 to 17,142 s each on 32 vCPUs (Intel Xeon).", "r²SCAN bands of a film, in VASP (44 atoms): 9,431 s on 32 vCPUs (Intel Xeon).", "r²SCAN single point of a bulk crystal, in VASP, 2 runs (1 to 6 atoms): 20 to 382 s each on 16 vCPUs (AMD EPYC).", "PBEsol bands of a film, in VASP (44 atoms): 3,597 s on 32 vCPUs (AMD EPYC).", "PBEsol single point of a bulk crystal, in VASP, 2 runs (1 to 6 atoms): 5 to 424 s each on 16 vCPUs (AMD EPYC).", "RPBE bands of a film, in VASP (44 atoms): 4,762 s on 32 vCPUs (AMD EPYC).", "RPBE single point of a bulk crystal, in VASP, 2 runs (1 to 6 atoms): 37 to 441 s each on 16 vCPUs (AMD EPYC)."]}